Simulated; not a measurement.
{"formula": "Ce3Pd3Bi4", "space_group": "I-43d", "property": "relaxed structure and formation energy", "method": {"name": "r²SCAN+rVV10", "program": "our DFT code", "known_error": "On compounds with a large volume per atom in our tests, it missed measured formation enthalpies by 0.06 eV per atom and volumes by 1.7% on average."}, "notes": ["A learned potential took the relaxation's first steps, and DFT finished it. No distortion of lower symmetry was looked for, except any that an order of spins or orbitals brings, so the crystal may be unstable against one.", "The values with spin–orbit coupling rest on a further run, with no atom moved and the spins started along c. All the others leave it out. In our tests on six compounds, our DFT code and VASP differed by 0.01 eV per atom on average in the coupling's effect on the formation energy.", "The hull is built from a list of measured and predicted phases of these elements, in the same method. Most of those were relaxed by a learned potential and then loosely by DFT, which in a few left the potential's cell as it was.", "In our tests the cohesive energies of 22 transition metals missed by 0.4 eV per atom on average, and a compound carries its elements' errors in proportion.", "Without spin–orbit coupling, which lowers free atoms of Tl, Pb, Bi and Po, the cohesive energy is too high.", "The states at the Fermi level are averaged over about 0.1 eV.", "The formation energy is relative to fcc Ce, fcc Pd (ferromagnetic in r²SCAN+rVV10, unlike the real metal; the moments lower that metal by about 10 meV per Pd atom) and rhombohedral Bi.", "Our list of phases has no other structure of this formula, so none was compared.", "r²SCAN leaves the 4f electron of trivalent Ce at the Fermi level, which can make an insulator a metal. A partly filled 4f shell has several states in r²SCAN, and a calculation can end in one that is up to 0.1 eV per atom above the lowest.", "r²SCAN+rVV10 can give a metal moments that are too large, or that the real one lacks, and can choose the wrong order.", "The moment on Ce is the spin alone, without the orbital moment, which opposes the spin and is usually larger."], "caution": "Some of these results are doubtful; see the notes after them.", "values": {"formation_energy_eV_per_atom": -0.887, "energy_above_hull_meV_per_atom": 12, "cohesive_energy_eV_per_atom": 4.54, "band_gap_eV": 0.0, "states_at_fermi_level_per_eV_per_atom": 0.86, "unenhanced_sommerfeld_coefficient_mJ_per_K2_per_mol_of_atoms": 2.02, "density_g_per_cm3": 10.34, "volume_Å3_per_atom": 25.29, "magnetic_order": "ferrimagnetic", "kind_of_order_is_decided_in_this_method": false, "net_moment_μB_per_formula_unit": 0.81, "formation_energy_with_spin_orbit_eV_per_atom": -0.872, "band_gap_with_spin_orbit_eV": 0.0, "states_at_fermi_level_with_spin_orbit_per_eV_per_atom": 0.95, "dimensions_of_bonding": 3, "is_polar": false, "nearest_neighbours_Å": {"Pd–Bi": 2.81, "Ce–Pd": 3.07}, "neighbours": {"Ce": "4 Pd at 3.07 Å and 8 Bi (4 at 3.46 and 4 at 3.48 Å)", "Pd": "4 Bi at 2.81 Å and 4 Ce at 3.07 Å", "Bi": "3 Pd at 2.81 Å and 6 Ce (3 at 3.46 and 3 at 3.48 Å)"}, "shortest_distances_of_other_pairs_Å": {"Bi–Bi": 3.73}, "lowest_mixture_of_other_formulas": [{"formula": "CePdBi", "space_group": "F-43m", "share_of_atoms": 0.9, "formation_energy_eV_per_atom": -1.0, "structure_is_from": "the Materials Project"}, {"formula": "Bi", "share_of_atoms": 0.1}], "energy_above_that_mixture_meV_per_atom": 12}, "structure": {"cell": {"a": 10.039}, "sites": [["Ce", "12a", 0.375, 0, 0.25], ["Pd", "12b", 0.875, 0, 0.25], ["Bi", "16c", 0.0843, 0.0843, 0.0843]], "relaxed_in": "r²SCAN+rVV10", "before_relaxation": {"source": "a calculated one from the Materials Project", "space_group": "I-43d", "cell": {"a": 10.017}, "sites": [["Ce", "12a", 0.375, 0, 0.25], ["Pd", "12b", 0.875, 0, 0.25], ["Bi", "16c", 0.0849, 0.0849, 0.0849]]}}, "notes_on_the_results": {"notes": ["The relaxed crystal is itself among the listed phases, one from the Materials Project, and the Materials Project or the COD lists a sample in its space group.", "The magnetic order is undecided, since the lowest states are too close to rank with confidence.", "The magnetic order is in doubt, since the runs that ranked the orders may have filled the orbitals differently.", "In its magnetic order, a distortion shifts atoms by up to 0.01 Å, which is averaged out in the structure that is given."]}, "run_times": {"relaxation_and_ground_state": ["Our DFT code, r²SCAN+rVV10 single point, 2 runs (20 atoms): 2.5 min (4×4×4 k-mesh, light settings) and 2.7 min (3×3×3 k-mesh, spin-polarised) on 4 vCPUs.", "Our DFT code, r²SCAN+rVV10 single point, 11 runs (spin-polarised): from 98 s (20 atoms, 4×4×4 k-mesh, light settings) to 19 min (40 atoms, 32 k-points, light settings) on 16 vCPUs, summing to 72 min.", "Our DFT code, r²SCAN+rVV10 single point, 2 runs (spin-polarised): 8.5 min (20 atoms, 6×6×6 k-mesh) and 4.6 h (40 atoms, 108 k-points) on 32 vCPUs.", "Our DFT code, r²SCAN+rVV10 relaxation, 2 runs (20 atoms, 5×5×5 k-mesh, spin-polarised): 6.2 min (4 steps) and 50 min (6 steps) on 16 vCPUs (Intel Xeon).", "Our DFT code, r²SCAN+rVV10 relaxation (40 atoms, 48 k-points, spin-polarised, 6 steps): 4.1 h on 32 vCPUs (AMD EPYC).", "Our DFT code, r²SCAN+rVV10 relaxation, with its SCF unconverged (40 atoms, 48 k-points, spin-polarised): 2.4 h on 16 vCPUs (Intel Xeon).", "Our DFT code, r²SCAN+rVV10 single point, with its SCF unconverged (40 atoms, 108 k-points, spin-polarised): 6.3 h on 32 vCPUs (Intel Xeon).", "Our DFT code, r²SCAN+rVV10 single point, out of memory (40 atoms, 108 k-points, spin-polarised): 6 s on 32 vCPUs (AMD EPYC).", "Our DFT code, r²SCAN+rVV10 single point with band energies, with its SCF unconverged (20 atoms, 6×6×6 k-mesh, bands at 156 k-points, spin-polarised): 21 min on 16 vCPUs (AMD EPYC).", "Our DFT code, r²SCAN+rVV10 single point with band energies (20 atoms, 6×6×6 k-mesh, bands at 156 k-points, spin-polarised): 20 min on 16 vCPUs (AMD EPYC).", "Our DFT code, r²SCAN+rVV10 single point with density of states (20 atoms, 36 k-points, 288-point k-mesh for the density of states, spin-polarised): 12 min on 16 vCPUs (AMD EPYC).", "Our DFT code, r²SCAN+rVV10+SOC single point with density of states, with its SCF unconverged (20 atoms, 36 k-points, 288-point k-mesh for the density of states): 2.2 h on 16 vCPUs (Intel Xeon).", "Our DFT code, r²SCAN+rVV10+SOC single point with density of states (20 atoms, 36 k-points, 288-point k-mesh for the density of states): 2.2 h on 32 vCPUs (Intel Xeon).", "Together these used 678 vCPU-hours."]}}